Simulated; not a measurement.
{"material": "amorphous SiO₂/largely crystalline HfO₂ with an oxide layer of 75% Dy and 25% Ge", "family": "dipole layers between amorphous silica and largely crystalline hafnia", "design": {"dopant": "Ge", "codopant": "Dy", "share": 75}, "added_cations_1e14_per_cm2": {"Dy": 5.44, "Ge": 1.81}, "method": "Learned potentials made this structure. NEP89 quenched the two films, and PET-MAD relaxed them, and then, with every mass set to 25 u, melted the middle of the stack at 5000 K, held it at 3200 K for 4.5 ps, cooled it to 1400 K in 9 ps and then to 100 K, and relaxed it. r²SCAN in our DFT code at 500 eV (PAW, Γ point, dipole correction) then relaxed it for up to 12 steps, towards 0.12 eV/Å. Atoms tagged 0 stayed where the potentials put them, and those tagged 2 moved as one body. The undoped stacks' and crystalline oxides' values were calculated beforehand in our DFT code, with the same PAW files. A threshold shift is the vacuum step of a blank, which is the same stack with a layer of HfO₂, less this stack's. The learned potential is poor for open 4f shells, so it melted Y in place of Dy, and only the DFT relaxation tells the two apart. There Dy is trivalent, with its 4f electrons held in the core, so their levels are left out of the gap.", "check_against_measurements": "This method missed its check: for six elements, differences between mean shifts were 0.32 V off, where 0.25 was allowed and predicting no change gives 0.44. That supports a large change's direction, and not its size. The other quantities are unchecked. Measured with Dy alone, in other stacks: about −0.25 V from a 1 nm cap, of which an unknown share reached the interface (Van Elshocht et al., Journal of Vacuum Science and Technology B 27, 209, 2009). No measured shift was compared for Ge.", "limits": "There is no silicon channel, gate metal or fixed charge, and the layer was put at the interface by hand. The potentials have no explicit long-range electrostatics. PET-MAD's energies favour large dipoles more than r²SCAN's do, so it probably exaggerates differences between layers. The slab's free faces can set its gap. The melt's height is fixed by an assumed volume for each oxide, which the added thickness mostly repeats.", "note": "This is one small glass. Its step scatters from glass to glass by 0.6 to 1.2 V, depending on the layer, so only the mean of many is a prediction. A state's shares are as our DFT code divides it among the atoms, and another division would give other shares.", "caution": "Some of these results are doubtful; see the notes after them.", "zero_of_the_shifts": "The blank only adds HfO₂ to HfO₂, which should shift nothing, yet its vacuum step lies 0.26 ± 0.05 V from that of the stack with no layer, for an unknown cause. So the zero of these shifts is unsure by about that much, and those from the blank were mostly more negative than the measured ones.", "threshold_shift_of_all_cells_V": {"mean": -0.312, "standard_error": 0.073, "cells": 125, "mean_from_the_stack_with_no_layer": -0.043}, "r2SCAN": {"vacuum_step_hafnia_less_silica_eV": -1.467, "slab_gap_eV": 3.974, "highest_filled_state_shares": {"O": 0.94, "Si": 0.03, "Hf": 0.0, "Ge": 0.0, "Dy": 0.02}, "lowest_empty_state_shares": {"O": 0.4, "Si": 0.0, "Hf": 0.59, "Ge": 0.0, "Dy": 0.0}, "threshold_shift_V": -0.177, "largest_force_left_eV_per_angstrom": 0.059, "dopants": {"Dy": {"effective_coordination_number": 4.65, "oxygen_bond_angstrom": 2.219, "share_of_its_oxygens_on_Si": 0.57, "share_of_its_oxygens_on_Hf": 0.43}, "Ge": {"effective_coordination_number": 4.36, "oxygen_bond_angstrom": 1.788, "share_of_its_oxygens_on_Si": 0.44, "share_of_its_oxygens_on_Hf": 0.44}}, "Si_O_Si_bridges": 41, "oxygens_on_one_Si": 14, "O_O_bonds": 0}, "structure_from_the_learned_potentials": {"cell_angstrom": [10.5, 10.5, 29.0], "elements": "O Si Si O O Si Si O O Si O O Si O O O O O Si O O O O O O O O O Si O O Si O O O Si Si O O O Si O O O Si O O Si O O Si Si Si O Si O O O O Si O O Si Si Si O Si Si O O O O O O Hf O Hf Hf O O O O Hf Hf O Hf O O O O O O Hf Hf O O Hf Hf O O Hf O O Hf Hf O O O O Hf Hf O O Hf O O Hf O O O O O Hf O O Hf O Hf O Hf O O O O Hf O O O Hf O O O O Hf O O Ge Dy O O Dy O O O O O O O O Dy Dy Dy O Ge Dy", "tags": "011101000001011010001111010101010000000011110111101000111001010111011001112211222121221112221211221122122221111211211122121212111222221211221121111111111111111111111", "positions_angstrom": [[0.079, 10.281, 7.597], [8.461, 3.539, 11.64], [7.035, 5.851, 10.403], [1.025, 3.42, 9.752], [1.404, 2.57, 7.393], [6.677, 3.235, 9.081], [5.028, 10.358, 6.961], [2.867, 2.865, 5.283], [10.083, 4.404, 7.617], [9.795, 4.608, 6.005], [2.537, 8.238, 8.366], [7.853, 2.858, 10.216], [1.362, 2.436, 5.772], [9.372, 1.177, 14.195], [4.419, 0.479, 10.895], [9.0, 10.304, 5.438], [7.127, 1.121, 15.643], [5.268, 10.115, 8.541], [1.043, 3.939, 8.193], [8.203, 4.44, 5.654], [8.815, 9.383, 9.555], [5.746, 6.309, 11.308], [1.217, 0.969, 11.384], [0.874, 9.071, 10.179], [4.459, 1.349, 6.658], [2.38, 9.356, 12.435], [0.972, 0.906, 5.381], [7.552, 7.179, 9.645], [0.024, 10.211, 5.96], [10.251, 9.74, 12.626], [4.045, 9.175, 6.428], [3.979, 1.952, 10.318], [6.815, 3.069, 7.437], [0.403, 8.743, 5.438], [2.076, 5.134, 7.798], [9.358, 0.05, 8.649], [3.682, 5.298, 8.02], [0.218, 3.483, 5.245], [10.279, 6.094, 5.556], [7.656, 1.917, 5.318], [4.305, 6.757, 10.71], [8.227, 8.024, 11.971], [8.034, 5.114, 11.431], [2.675, 1.576, 9.376], [0.621, 7.326, 6.178], [3.823, 5.622, 9.628], [7.728, 2.893, 12.962], [5.095, 9.736, 10.109], [6.555, 9.51, 10.743], [2.228, 7.192, 5.968], [9.973, 10.086, 14.225], [4.264, 2.882, 6.129], [7.805, 0.562, 6.183], [8.265, 0.832, 7.728], [10.04, 3.787, 16.858], [5.305, 2.481, 9.516], [6.527, 4.846, 9.248], [6.435, 10.212, 6.179], [4.238, 3.925, 7.387], [1.073, 9.812, 11.662], [4.31, 6.599, 7.267], [1.08, 6.502, 10.067], [3.308, 7.849, 6.977], [1.134, 1.691, 9.948], [1.124, 7.81, 9.12], [10.165, 1.239, 9.452], [7.058, 3.302, 5.866], [7.836, 8.533, 10.522], [3.291, 6.528, 11.984], [5.545, 3.432, 5.25], [0.199, 7.421, 7.763], [10.069, 3.615, 11.983], [7.05, 6.613, 15.487], [4.544, 0.273, 20.116], [4.262, 3.734, 22.229], [0.38, 3.736, 23.704], [3.555, 0.223, 18.318], [0.161, 5.491, 19.593], [5.677, 5.488, 21.746], [3.147, 5.483, 21.941], [2.821, 0.232, 23.752], [6.979, 7.16, 19.337], [6.925, 1.982, 23.33], [3.221, 7.44, 18.534], [8.399, 5.484, 21.942], [6.926, 8.982, 23.33], [9.83, 3.725, 20.192], [9.828, 8.634, 17.871], [0.995, 3.91, 16.105], [8.071, 7.232, 23.753], [5.63, 3.736, 23.702], [5.674, 1.986, 21.744], [1.82, 5.738, 15.403], [1.676, 8.981, 23.331], [3.908, 0.279, 16.365], [6.488, 3.516, 15.242], [1.676, 5.482, 23.332], [4.263, 7.234, 22.231], [2.167, 9.284, 18.596], [1.553, 7.033, 19.5], [1.676, 1.983, 23.33], [0.38, 0.236, 23.703], [9.114, 3.48, 15.498], [9.513, 3.733, 22.23], [9.512, 7.235, 22.23], [0.379, 7.238, 23.706], [0.425, 1.987, 21.746], [7.074, 3.646, 19.611], [7.085, 0.129, 19.476], [5.68, 5.175, 15.867], [6.086, 8.901, 19.671], [3.148, 8.982, 21.942], [4.738, 8.886, 18.186], [5.257, 1.761, 15.938], [8.071, 0.232, 23.752], [1.665, 4.188, 19.11], [6.168, 1.872, 19.727], [4.42, 3.868, 20.002], [2.821, 7.23, 23.754], [3.148, 1.985, 21.94], [5.016, 8.429, 13.572], [8.398, 8.984, 21.942], [3.425, 3.747, 18.213], [2.822, 3.732, 23.755], [9.654, 7.204, 20.168], [9.512, 0.234, 22.228], [10.268, 0.307, 19.96], [6.091, 5.366, 19.683], [4.987, 1.996, 18.094], [4.261, 0.234, 22.229], [5.629, 0.238, 23.702], [0.427, 5.488, 21.747], [8.398, 1.984, 21.94], [5.629, 7.237, 23.705], [0.288, 8.846, 19.486], [0.426, 8.987, 21.746], [10.011, 2.492, 17.81], [2.861, 5.93, 17.229], [6.926, 5.482, 23.331], [5.676, 8.986, 21.747], [4.434, 7.081, 20.082], [0.11, 6.492, 15.352], [8.072, 3.732, 23.754], [0.481, 2.167, 19.502], [4.741, 1.438, 14.094], [1.844, 4.672, 13.588], [3.854, 7.167, 13.59], [9.077, 7.298, 16.488], [0.849, 10.14, 15.022], [2.601, 7.529, 14.705], [0.412, 2.863, 14.03], [3.494, 3.097, 11.38], [9.702, 5.188, 17.685], [2.206, 1.904, 13.941], [8.836, 9.033, 14.81], [5.274, 5.196, 17.847], [2.361, 1.846, 18.626], [4.456, 5.605, 14.311], [4.035, 3.537, 16.127], [3.781, 3.271, 13.565], [2.897, 10.348, 14.304], [7.163, 8.117, 13.759], [4.346, 8.29, 10.25], [7.943, 2.326, 14.678], [1.509, 4.945, 11.389]]}, "structure_after_r2SCAN": {"cell_angstrom": [10.5, 10.5, 29.0], "elements": "O Si Si O O Si Si O O Si O O Si O O O O O Si O O O O O O O O O Si O O Si O O O Si Si O O O Si O O O Si O O Si O O Si Si Si O Si O O O O Si O O Si Si Si O Si Si O O O O O O Hf O Hf Hf O O O O Hf Hf O Hf O O O O O O Hf Hf O O Hf Hf O O Hf O O Hf Hf O O O O Hf Hf O O Hf O O Hf O O O O O Hf O O Hf O Hf O Hf O O O O Hf O O O Hf O O O O Hf O O Ge Dy O O Dy O O O O O O O O Dy Dy Dy O Ge Dy", "tags": "011101000001011010001111010101010000000011110111101000111001010111011001112211222121221112221211221122122221111211211122121212111222221211221121111111111111111111111", "positions_angstrom": [[0.079, 10.281, 7.597], [8.52, 3.464, 11.53], [7.043, 5.804, 10.389], [1.076, 3.38, 9.725], [1.404, 2.57, 7.393], [6.662, 3.2, 9.062], [5.028, 10.358, 6.961], [2.867, 2.865, 5.283], [10.083, 4.404, 7.617], [9.795, 4.608, 6.005], [2.537, 8.238, 8.366], [7.882, 2.816, 10.119], [1.362, 2.436, 5.772], [9.484, 0.958, 14.096], [4.433, 0.43, 10.887], [9.0, 10.304, 5.438], [7.221, 0.824, 15.392], [5.268, 10.115, 8.541], [1.043, 3.939, 8.193], [8.203, 4.44, 5.654], [8.787, 9.36, 9.507], [5.767, 6.297, 11.296], [1.163, 0.937, 11.39], [0.827, 9.105, 10.081], [4.459, 1.349, 6.658], [2.408, 9.253, 12.268], [0.972, 0.906, 5.381], [7.557, 7.114, 9.594], [0.024, 10.211, 5.96], [10.282, 9.556, 12.553], [4.045, 9.175, 6.428], [3.976, 1.874, 10.262], [6.815, 3.069, 7.437], [0.403, 8.743, 5.438], [2.076, 5.134, 7.798], [9.358, 0.05, 8.649], [3.682, 5.298, 8.02], [0.218, 3.483, 5.245], [10.279, 6.094, 5.556], [7.656, 1.917, 5.318], [4.324, 6.731, 10.689], [8.279, 7.925, 11.895], [8.007, 5.027, 11.422], [2.657, 1.457, 9.355], [0.621, 7.326, 6.178], [3.819, 5.589, 9.627], [7.885, 2.67, 12.807], [5.111, 9.693, 10.097], [6.562, 9.432, 10.736], [2.228, 7.192, 5.968], [10.044, 9.859, 14.168], [4.264, 2.882, 6.129], [7.805, 0.562, 6.183], [8.265, 0.832, 7.728], [10.155, 3.491, 16.654], [5.303, 2.416, 9.478], [6.478, 4.802, 9.261], [6.435, 10.212, 6.179], [4.238, 3.925, 7.387], [1.072, 9.748, 11.586], [4.31, 6.599, 7.267], [1.095, 6.519, 10.06], [3.308, 7.849, 6.977], [1.132, 1.652, 9.938], [1.123, 7.809, 9.1], [10.15, 1.242, 9.451], [7.058, 3.302, 5.866], [7.848, 8.468, 10.472], [3.314, 6.473, 11.948], [5.545, 3.432, 5.25], [0.199, 7.421, 7.763], [10.124, 3.594, 11.833], [7.1, 6.369, 15.311], [4.774, -0.093, 19.834], [4.519, 3.372, 21.943], [0.637, 3.375, 23.417], [3.751, -0.127, 18.055], [0.398, 5.147, 19.342], [5.934, 5.127, 21.46], [3.404, 5.122, 21.655], [3.078, -0.129, 23.466], [7.206, 6.816, 18.925], [7.182, 1.621, 23.043], [3.439, 7.103, 18.276], [8.656, 5.122, 21.655], [7.183, 8.621, 23.044], [10.057, 3.373, 19.918], [10.04, 8.371, 17.619], [1.078, 3.666, 15.869], [8.328, 6.87, 23.467], [5.888, 3.375, 23.415], [5.931, 1.625, 21.458], [1.812, 5.543, 15.243], [1.934, 8.62, 23.045], [4.082, -0.052, 16.113], [6.598, 3.251, 15.034], [1.933, 5.121, 23.046], [4.52, 6.872, 21.944], [2.386, 8.934, 18.338], [1.794, 6.691, 19.266], [1.933, 1.621, 23.043], [0.637, -0.125, 23.417], [9.18, 3.252, 15.333], [9.77, 3.372, 21.943], [9.769, 6.874, 21.944], [0.636, 6.876, 23.419], [0.682, 1.626, 21.46], [7.281, 3.3, 19.275], [7.282, -0.221, 19.152], [5.782, 4.904, 15.65], [6.294, 8.548, 19.363], [3.406, 8.621, 21.655], [4.951, 8.546, 17.886], [5.368, 1.466, 15.681], [8.328, -0.129, 23.466], [1.87, 3.83, 18.828], [6.377, 1.526, 19.433], [4.657, 3.496, 19.748], [3.078, 6.869, 23.468], [3.405, 1.624, 21.654], [5.05, 8.294, 13.552], [8.655, 8.623, 21.655], [3.625, 3.391, 17.972], [3.079, 3.371, 23.469], [9.88, 6.853, 19.881], [9.769, -0.127, 21.942], [10.478, -0.046, 19.709], [6.322, 5.025, 19.401], [5.162, 1.662, 17.826], [4.518, -0.127, 21.942], [5.886, -0.124, 23.416], [0.684, 5.126, 21.461], [8.655, 1.623, 21.653], [5.886, 6.875, 23.419], [0.521, 8.504, 19.215], [0.683, 8.625, 21.459], [10.183, 2.16, 17.55], [3.009, 5.629, 16.978], [7.184, 5.121, 23.045], [5.934, 8.625, 21.46], [4.703, 6.757, 19.803], [0.092, 6.262, 15.194], [8.329, 3.371, 23.468], [0.68, 1.81, 19.216], [4.789, 1.229, 13.854], [1.899, 4.514, 13.459], [3.933, 6.994, 13.56], [9.083, 7.0, 16.41], [0.939, 9.881, 14.921], [2.66, 7.336, 14.651], [0.444, 2.677, 13.792], [3.469, 3.032, 11.292], [9.835, 4.877, 17.506], [2.245, 1.719, 13.862], [8.898, 8.815, 14.749], [5.402, 4.876, 17.623], [2.555, 1.485, 18.364], [4.548, 5.393, 14.137], [4.161, 3.235, 15.9], [3.796, 3.087, 13.473], [2.951, 10.161, 14.152], [7.215, 7.958, 13.688], [4.36, 8.248, 10.202], [8.049, 2.085, 14.508], [1.592, 4.91, 11.312]]}, "notes_on_the_results": {"known_limit": "Where our DFT code holds a lanthanide's 4f shell in the core, it uses pslibrary's PAW files with an added f projector. That projector was set by agreement with VASP, so a repeat in VASP isn't wholly independent. "}, "run_times": ["melt and quench of 2 cells with the learned potential PET-MAD, 64 runs (165 atoms): 2,456 to 5,057 s each on 4 vCPUs (AMD EPYC, Intel Xeon).", "r²SCAN relaxation in our DFT code, 128 runs (165 atoms): 150 to 1,393 s each on 16 vCPUs (AMD EPYC, Intel Xeon).", "HSE06 single point in our DFT code, 3 runs (165 atoms): 461 to 1,679 s each on 16 vCPUs (AMD EPYC, Intel Xeon)."]}